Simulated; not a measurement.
{"step": "Ni(tmeda)Cl2* + AlI2* → Ni(tmeda)Cl* + AlClI2*", "abbreviations": {"tmeda": "tetramethylethylenediamine, C6H16N2"}, "face": "Ni₂Al₃(10-11)", "about": "Part of a network of reactions for the thermal atomic layer deposition of Ni2Al3 on itself. The slab was cut from the crystal at rev-vdW-DF2's lattice (a = 4.023, c = 4.895 Å), and is 8.5 Å thick, with its lowest 56% of atoms held and Al outermost. In rev-vdW-DF2 it had the lowest surface energy of 27 endings of 9 low-index faces that aren't polar, each in its smallest cell, at chemical potentials midway between those of the film's equilibria with its two neighbouring solids. In rev-vdW-DF2's tests of this slab with Cl, CO and an adatom, a finer k-mesh than the energies' moved an energy of adsorption by up to 0.01 eV (0.9%), a wider cell (where the site was the same) by 0.01 eV (0.9%), and more held layers by 0.04 eV (2.9%), where the percentages are of those energies' mean size.", "method": "Plane-wave PAW DFT in our DFT code. rev-vdW-DF2 made the structures and vibrations, from starts that learned potentials proposed, and r²SCAN+rVV10, optB88-vdW and RPBE are single points on those structures. optB88-vdW is close kin to rev-vdW-DF2, so their agreement shows little, and RPBE has no dispersion, so it binds large fragments too weakly. A star marks what is adsorbed. Each fragment is alone in its cell on a clean face, where a film that grows is crowded and rough. Energies are electronic, with no zero-point energy unless they say so. The slab is Al96Ni48, with its lowest 80 atoms held, in a cell of 1.93 nm² by 27.5 Å, with a dipole correction. Its k-mesh is 2×2 shifted for structures and 3×3 for energies, which are extrapolated from a Gaussian smearing of 0.2 eV. Each energy had a search for lower electronic states. rev-vdW-DF2's also tested for a magnet, and the other methods have spin only where it found one. Reactants and products are each at their lowest found, and apart, from runs that aren't among those timed here. For a metal complex that any cycle doses, a whole silane, H2, O2, O3 and N2O, that is only among the forms in which it lands from the gas.", "search": "The learned potential PET-MAD began 36 scans and 80 guesses with the bonds half made, and refined the lowest.", "known_errors": ["Against 9 binding energies of H, O and small molecules on Ru, Rh and Ir, derived from measurements, the mean absolute error was 0.33 eV (29% of the mean size) in rev-vdW-DF2, 0.49 (43%) in r²SCAN+rVV10, 0.33 (29%) in optB88-vdW and 0.29 (25%) in RPBE. In rev-vdW-DF2, all of them were too strong. RPBE's error is mostly that of NH₃ and two alkanes, which it binds too weakly or not at all. In rev-vdW-DF2, 7 differences between them of over 0.2 eV (0.61 on average) were 25% off, and 100% had the right sign. So rev-vdW-DF2 missed our pass mark (0.2 eV and 25%, with differences under 50% off and 85% right in sign). Trends between faces are barely tested. No measured case had a halogen, a precursor or a large ligand, or was on Mo or a compound.", "In all 26 whole reactions that were checked against tabulated enthalpies (of metal halides, carbonyls and RuO₄), all four methods put the way from the gaseous precursor to the film too far uphill, by a mean 1.6 to 1.9 eV a molecule (47% to 57% of the mean size). Their spread doesn't show this error, and how it's shared among the steps is unknown.", "A random 162 steps were searched again on PET-MAD alone, about three times as hard and from another seed. In rev-vdW-DF2 its top was over 0.1 eV lower (about 14% of a typical barrier) in 24, and that much higher in 11. Only 10 of the lower ones were converged saddles that lead to the products, and those were at most 0.5 eV lower.", "As a test of the program alone, VASP made r²SCAN+rVV10 single points on the same structures for 1099 steps of smaller fragments without spin. Its barriers differed from our DFT code's by a mean 0.004 eV (0.6% of their mean size), and by at most 0.03."], "outcome": "Its barrier is unknown, which doesn't show that the step is slow. The search with the potential found no path from these reactants to these products.", "reaction_energy_eV": {"rev-vdW-DF2": -0.69, "r²SCAN+rVV10": -0.79, "optB88-vdW": -0.68, "RPBE": -0.77, "range": "0.11 eV, 15% of their mean size (0.11 eV without RPBE)", "signs": "agree"}, "notes": ["Whatever has over nine atoms other than H is in a wider cell than the rest. Each energy is taken against its own cell's clean slab."], "run_times": ["a search for a fragment's poses with the learned potential PET-MAD (171 atoms): 2,058 s on 16 vCPUs (Intel Xeon).", "a search for a step's saddles with the learned potential PET-MAD (174 atoms): 6,138 s on 16 vCPUs (Intel Xeon)."]}